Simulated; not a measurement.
{"formula": "Fe2Cl3F", "space_group": "C2/m", "property": "relaxed structure and formation energy", "method": {"name": "r²SCAN+U+rVV10 (U = 2.5 eV on Fe)", "program": "dft", "known_error": "On oxides and halides with a U in our tests, it missed measured formation enthalpies by 0.03 eV per atom and volumes by 2% on average. Its competing phases and elements may have used any of our builds. Put on one zero, their energies agreed within 0.13 meV per atom in nine of ten, but about one magnetic run in fifty ended in another state."}, "notes": ["A learned potential took the relaxation's first steps, and DFT finished it. No distortion of lower symmetry was looked for, except any that an order of spins or orbitals brings, so the crystal may be unstable against one.", "The hull is built from a list of measured and predicted phases of these elements, in the same method. Most of those were relaxed by a learned potential and then loosely by DFT, which in a few left the potential's cell as it was.", "The energies of the metals with a U, and of O₂, F₂ and Cl₂, each have a shift that is fitted to measured formation enthalpies.", "In our tests on fluorides of Cr and Co, the method favoured the metal's higher valence by about 0.2 eV per metal atom, which bears on the energy above the hull.", "A label such as Fe1 counts that element's sites, in the structure's order.", "The formation energy is relative to Fe's fitted energy, Cl₂'s fitted energy and F₂'s fitted energy.", "Our list of phases has no other structure of this formula, so none was compared.", "Its gap is called direct or indirect in the zone of the magnetic cell, which is twice as large as the crystal's primitive cell and folds its bands.", "In our tests on five chlorides and bromides, the gap in r²SCAN with a U was up to 1.5 eV too narrow. We have tested no fluoride, whose gap may be several eV too narrow.", "r²SCAN+U+rVV10 can choose the wrong magnetic order, or give one to a crystal that really has none."], "caution": "Some of these results are doubtful; see the notes after them.", "values": {"formation_energy_eV_per_atom": -1.508, "energy_above_hull_meV_per_atom": 46, "band_gap_eV": 3.07, "gap_is_direct": false, "least_direct_gap_eV": 3.09, "density_g_per_cm3": 3.07, "volume_Å3_per_atom": 21.4, "magnetic_order": "antiferromagnetic", "kind_of_order_is_decided_in_this_method": true, "net_moment_μB_per_formula_unit": 0.0, "dimensions_of_bonding": 2, "is_polar": false, "nearest_neighbours_Å": {"Fe–F": 2.06, "Fe–Cl": 2.44}, "neighbours": {"Fe1": "1 F at 2.06 Å and 5 Cl (1 at 2.44, 2 at 2.47 and 2 at 2.51 Å) [FeFCl₅ octahedron, angles 84 to 95°]", "Fe2": "2 F at 2.13 Å (112° apart) and 4 Cl (1 at 2.44, 1 at 2.46 and 2 at 2.51 Å) [FeF₂Cl₄ octahedron, angles 79 to 112°]", "Cl1": "3 Fe (1 at 2.44 and 2 at 2.51 Å)", "Cl2": "3 Fe (1 at 2.44 and 2 at 2.51 Å)", "Cl3": "3 Fe (1 at 2.46 and 2 at 2.47 Å)", "F": "3 Fe (1 at 2.06 and 2 at 2.13 Å)"}, "shortest_distances_of_other_pairs_Å": {"Fe–Fe": 3.34}, "lowest_mixture_of_other_formulas": [{"formula": "FeCl2", "space_group": "C2/m", "share_of_atoms": 0.5, "formation_energy_eV_per_atom": -1.217, "structure_is_from": "the Materials Project"}, {"formula": "FeClF", "space_group": "P4_2/mmc", "share_of_atoms": 0.5, "formation_energy_eV_per_atom": -1.891, "structure_is_by_analogy": true}], "energy_above_that_mixture_meV_per_atom": 46}, "structure": {"cell": {"a": 15.588, "b": 3.539, "c": 11.551, "beta": 126.31}, "sites": [["Fe", "4i", 0.2238, 0, 0.3527], ["Fe", "4i", 0.274, 0, 0.8909], ["Cl", "4i", 0.1304, 0, 0.919], ["Cl", "4i", 0.146, 0, 0.4838], ["Cl", "4i", 0.3936, 0, 0.8176], ["F", "4i", 0.2852, 0, 0.2364]], "relaxed_in": "r²SCAN+U+rVV10 (U = 2.5 eV on Fe)", "before_relaxation": {"source": "a calculated one from the Alexandria database", "space_group": "C2/m", "cell": {"a": 16.367, "b": 3.596, "c": 11.867, "beta": 125.42}, "sites": [["Fe", "4i", 0.2255, 0, 0.3527], ["Fe", "4i", 0.2735, 0, 0.8911], ["Cl", "4i", 0.1373, 0, 0.9249], ["Cl", "4i", 0.1529, 0, 0.4871], ["Cl", "4i", 0.386, 0, 0.8127], ["F", "4i", 0.2826, 0, 0.2341]]}}, "notes_on_the_results": {"notes": ["Through its 5 Cl and 1 F, Fe1 shares edges with 6 Fe. Through its 4 Cl and 2 F, Fe2 shares edges with 6 Fe.", "The strongest bonds, judged by their lengths, form layers, and the shortest contact between those is Cl–Cl at 3.49 Å.", "Occupations of the d shells' natural orbitals, out of 1 for each spin, with U = 2.5 eV on Fe: Fe1, majority 1.00 × 5 and minority 0.99, 0.13, 0.09, 0.03 × 2; Fe2, majority 1.00 × 5 and minority 0.99, 0.10 × 2, 0.03, 0.02.", "The electrons with a U may settle in several states, and this is the lowest that a search found in this cell."]}, "run_times": {"relaxation_and_ground_state": ["The learned potential PET-OMat, first guess at the structure, which DFT may not use (12 atoms): 8 s on 4 vCPUs (AMD EPYC).", "r²SCAN+U+rVV10 single point, 4 runs (12 atoms, spin-polarised): from 2.0 min to 19 min (both of those: 40 k-points) on 4 vCPUs (Intel Xeon), summing to 32 min.", "r²SCAN+U+rVV10 search for the lowest filling of the orbitals, 2 runs (12 k-points, spin-polarised, light settings): 2.8 min (24 atoms) and 5.1 min (12 atoms) on 4 vCPUs (Intel Xeon).", "r²SCAN+U+rVV10 single point, 14 runs: from 5 s (12 atoms, 48 k-points, light settings) to 2.2 min (12 atoms, 40 k-points, spin-polarised) on 4 vCPUs, summing to 8.9 min.", "r²SCAN+U+rVV10 single point, 20 runs (24 atoms, spin-polarised, light settings): from 6 s to 32 s (both of those: 24 k-points) on 16 vCPUs, summing to 4.9 min.", "r²SCAN+U+rVV10 relaxation, 5 runs (spin-polarised): from 10 s (12 atoms, 48 k-points, 2 steps) to 97 s (24 atoms, 96 k-points, 4 steps) on 16 vCPUs, summing to 3.5 min.", "r²SCAN+U+rVV10 single point with band energies, 2 runs (24 atoms, 96 k-points, spin-polarised): 22 s (bands at 20 k-points) and 31 s (bands at 63 k-points) on 16 vCPUs (AMD EPYC).", "Together these used 5.7 vCPU-hours."]}}